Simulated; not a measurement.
{"series": "insertion in a surface bond, as the reaction changes (crystal: GaN; face: (0001); cover of the other sites: H; other atom's group: H; at a surface Ga atom, with one top atom in four uncovered)", "what_changes": "the reaction", "about": "These values are gathered from the members' own records, and the series may have further members that aren't given here. A pair of members is compared in the methods that have both. The methods disagree on it if two put it in opposite orders, each by more than any stated margin, and it's otherwise too close to tell if one is within that margin. Signs are counted likewise. A percentage is null where the mean size is within the margin. Agreement between methods doesn't show that they're right.", "quantities": [{"quantity": "the barrier from the lowest earlier minimum on the surface to the saddle, in eV", "methods_and_checks": ["Plane-wave PAW DFT on slabs in the DFT code, with no zero-point terms. A learned potential proposed the structures, r²SCAN+rVV10 converged them, and any other method is a single point on those. This sort of step hasn't been checked against measurements. Where 17 of our saddles' energies from the gas were set against experiments, mostly for small molecules on silicon and metals, r²SCAN+rVV10 was off by 0.38 eV on average (70% of their mean size), and too low in 16. On the same structures the error was 0.30 eV (55%) in rev-vdW-DF2, 0.28 eV (51%) in RPBE. RPBE has no dispersion term, so can put a state that dispersion binds, as it does a large adsorbed molecule, far too high. The methods' agreement is therefore also counted without it."], "members": [{"member": "AlCH₃(g) + NH₂* → NH(AlH(CH₃))*", "note": "Its own record lists a doubt.", "r²SCAN+rVV10": 1.98, "HSE06-D3(BJ)": 2.16, "rev-vdW-DF2": 1.84, "RPBE": 1.9, "ωB97M-V": 2.34}, {"member": "GaCH₃(g) + NH₂* → NH(GaH(CH₃))*", "note": "Its own record lists a doubt.", "r²SCAN+rVV10": 2.47, "HSE06-D3(BJ)": 2.64, "rev-vdW-DF2": 2.33, "RPBE": 2.35, "ωB97M-V": 2.89}, {"member": "GaCl(g) + NH₂* → NH(GaHCl)*", "note": "Its own record lists a doubt.", "r²SCAN+rVV10": 2.95, "HSE06-D3(BJ)": 3.07, "rev-vdW-DF2": 2.87, "RPBE": 2.87, "ωB97M-V": 3.27}, {"member": "GaH(g) + NH₂* → NH(GaH₂)*", "note": "Its own record lists a doubt.", "r²SCAN+rVV10": 2.63, "HSE06-D3(BJ)": 2.76, "rev-vdW-DF2": 2.56, "RPBE": 2.58, "ωB97M-V": 2.95}, {"member": "InCH₃(g) + NH₂* → NH(InH(CH₃))*", "note": "Its own record lists a doubt.", "r²SCAN+rVV10": 3.0, "HSE06-D3(BJ)": 3.13, "rev-vdW-DF2": 2.9, "RPBE": 2.91, "ωB97M-V": 3.31}, {"member": "SiH₂(g) + NH₂* → NH(SiH₃)*", "note": "Its own record lists a doubt.", "r²SCAN+rVV10": 3.28, "HSE06-D3(BJ)": 3.47, "rev-vdW-DF2": 3.1, "RPBE": 3.1, "ωB97M-V": 3.59}], "agreement": {"margin": 0.03, "all methods but RPBE": {"on_each_member's_sign": {"agree": 6, "disagree": 0}, "on_each_pair's_order": {"agree": 14, "disagree": 0, "too_close_to_tell": 1}}, "all methods": {"on_each_member's_sign": {"agree": 6, "disagree": 0}, "on_each_pair's_order": {"agree": 14, "disagree": 0, "too_close_to_tell": 1}}, "HSE06-D3(BJ) against r²SCAN+rVV10": {"on_each_member's_sign": {"agree": 6, "disagree": 0}, "on_each_pair's_order": {"agree": 15, "disagree": 0}, "mean_difference": 0.153, "mean_absolute_difference_as_percent_of_the_mean_size": 5.6, "mean_absolute_difference_in_changes_between_members_as_percent_of_their_mean_size": 6.4}, "rev-vdW-DF2 against r²SCAN+rVV10": {"on_each_member's_sign": {"agree": 6, "disagree": 0}, "on_each_pair's_order": {"agree": 14, "disagree": 0, "too_close_to_tell": 1}, "mean_difference": -0.118, "mean_absolute_difference_as_percent_of_the_mean_size": 4.4, "mean_absolute_difference_in_changes_between_members_as_percent_of_their_mean_size": 9.2}, "ωB97M-V against r²SCAN+rVV10": {"on_each_member's_sign": {"agree": 6, "disagree": 0}, "on_each_pair's_order": {"agree": 15, "disagree": 0}, "mean_difference": 0.34, "mean_absolute_difference_as_percent_of_the_mean_size": 12.5, "mean_absolute_difference_in_changes_between_members_as_percent_of_their_mean_size": 8.3}, "RPBE against r²SCAN+rVV10": {"on_each_member's_sign": {"agree": 6, "disagree": 0}, "on_each_pair's_order": {"agree": 15, "disagree": 0}, "mean_difference": -0.1, "mean_absolute_difference_as_percent_of_the_mean_size": 3.7, "mean_absolute_difference_in_changes_between_members_as_percent_of_their_mean_size": 9.3}}}, {"quantity": "the largest rise on the whole way from the reactants to the products, any desorption included, in eV", "methods_and_checks": ["Plane-wave PAW DFT on slabs in the DFT code, with no zero-point terms. A learned potential proposed the structures, r²SCAN+rVV10 converged them, and any other method is a single point on those. This sort of step hasn't been checked against measurements. Where 17 of our saddles' energies from the gas were set against experiments, mostly for small molecules on silicon and metals, r²SCAN+rVV10 was off by 0.38 eV on average (70% of their mean size), and too low in 16. On the same structures the error was 0.30 eV (55%) in rev-vdW-DF2, 0.28 eV (51%) in RPBE. RPBE has no dispersion term, so can put a state that dispersion binds, as it does a large adsorbed molecule, far too high. The methods' agreement is therefore also counted without it."], "members": [{"member": "AlCH₃(g) + NH₂* → NH(AlH(CH₃))*", "note": "Its own record lists a doubt.", "r²SCAN+rVV10": 1.98, "HSE06-D3(BJ)": 2.16, "rev-vdW-DF2": 1.84, "RPBE": 1.9, "ωB97M-V": 2.34}, {"member": "GaCH₃(g) + NH₂* → NH(GaH(CH₃))*", "note": "Its own record lists a doubt.", "r²SCAN+rVV10": 2.47, "HSE06-D3(BJ)": 2.64, "rev-vdW-DF2": 2.33, "RPBE": 2.35, "ωB97M-V": 2.89}, {"member": "GaCl(g) + NH₂* → NH(GaHCl)*", "note": "Its own record lists a doubt.", "r²SCAN+rVV10": 2.95, "HSE06-D3(BJ)": 3.07, "rev-vdW-DF2": 2.87, "RPBE": 2.87, "ωB97M-V": 3.27}, {"member": "GaH(g) + NH₂* → NH(GaH₂)*", "note": "Its own record lists a doubt.", "r²SCAN+rVV10": 2.63, "HSE06-D3(BJ)": 2.76, "rev-vdW-DF2": 2.56, "RPBE": 2.58, "ωB97M-V": 2.95}, {"member": "InCH₃(g) + NH₂* → NH(InH(CH₃))*", "note": "Its own record lists a doubt.", "r²SCAN+rVV10": 3.0, "HSE06-D3(BJ)": 3.13, "rev-vdW-DF2": 2.9, "RPBE": 2.91, "ωB97M-V": 3.31}, {"member": "SiH₂(g) + NH₂* → NH(SiH₃)*", "note": "Its own record lists a doubt.", "r²SCAN+rVV10": 3.28, "HSE06-D3(BJ)": 3.47, "rev-vdW-DF2": 3.1, "RPBE": 3.1, "ωB97M-V": 3.59}], "agreement": {"margin": 0.03, "all methods but RPBE": {"on_each_member's_sign": {"agree": 6, "disagree": 0}, "on_each_pair's_order": {"agree": 14, "disagree": 0, "too_close_to_tell": 1}}, "all methods": {"on_each_member's_sign": {"agree": 6, "disagree": 0}, "on_each_pair's_order": {"agree": 14, "disagree": 0, "too_close_to_tell": 1}}, "HSE06-D3(BJ) against r²SCAN+rVV10": {"on_each_member's_sign": {"agree": 6, "disagree": 0}, "on_each_pair's_order": {"agree": 15, "disagree": 0}, "mean_difference": 0.153, "mean_absolute_difference_as_percent_of_the_mean_size": 5.6, "mean_absolute_difference_in_changes_between_members_as_percent_of_their_mean_size": 6.4}, "rev-vdW-DF2 against r²SCAN+rVV10": {"on_each_member's_sign": {"agree": 6, "disagree": 0}, "on_each_pair's_order": {"agree": 14, "disagree": 0, "too_close_to_tell": 1}, "mean_difference": -0.118, "mean_absolute_difference_as_percent_of_the_mean_size": 4.4, "mean_absolute_difference_in_changes_between_members_as_percent_of_their_mean_size": 9.2}, "ωB97M-V against r²SCAN+rVV10": {"on_each_member's_sign": {"agree": 6, "disagree": 0}, "on_each_pair's_order": {"agree": 15, "disagree": 0}, "mean_difference": 0.34, "mean_absolute_difference_as_percent_of_the_mean_size": 12.5, "mean_absolute_difference_in_changes_between_members_as_percent_of_their_mean_size": 8.3}, "RPBE against r²SCAN+rVV10": {"on_each_member's_sign": {"agree": 6, "disagree": 0}, "on_each_pair's_order": {"agree": 15, "disagree": 0}, "mean_difference": -0.1, "mean_absolute_difference_as_percent_of_the_mean_size": 3.7, "mean_absolute_difference_in_changes_between_members_as_percent_of_their_mean_size": 9.3}}}, {"quantity": "the saddle's energy from the gas, in eV", "methods_and_checks": ["Plane-wave PAW DFT on slabs in the DFT code, with no zero-point terms. A learned potential proposed the structures, r²SCAN+rVV10 converged them, and any other method is a single point on those. This sort of step hasn't been checked against measurements. Where 17 of our saddles' energies from the gas were set against experiments, mostly for small molecules on silicon and metals, r²SCAN+rVV10 was off by 0.38 eV on average (70% of their mean size), and too low in 16. On the same structures the error was 0.30 eV (55%) in rev-vdW-DF2, 0.28 eV (51%) in RPBE. RPBE has no dispersion term, so can put a state that dispersion binds, as it does a large adsorbed molecule, far too high. The methods' agreement is therefore also counted without it."], "members": [{"member": "AlCH₃(g) + NH₂* → NH(AlH(CH₃))*", "note": "Its own record lists a doubt.", "r²SCAN+rVV10": -1.93, "HSE06-D3(BJ)": -1.75, "rev-vdW-DF2": -1.62, "RPBE": -1.11, "ωB97M-V": -1.27}, {"member": "GaCH₃(g) + NH₂* → NH(GaH(CH₃))*", "note": "Its own record lists a doubt.", "r²SCAN+rVV10": -0.63, "HSE06-D3(BJ)": -0.47, "rev-vdW-DF2": -0.29, "RPBE": 0.26, "ωB97M-V": 0.04}, {"member": "GaCl(g) + NH₂* → NH(GaHCl)*", "note": "Its own record lists a doubt.", "r²SCAN+rVV10": 0.76, "HSE06-D3(BJ)": 0.85, "rev-vdW-DF2": 1.19, "RPBE": 1.69, "ωB97M-V": 1.33}, {"member": "GaH(g) + NH₂* → NH(GaH₂)*", "note": "Its own record lists a doubt.", "r²SCAN+rVV10": -0.5, "HSE06-D3(BJ)": -0.35, "rev-vdW-DF2": -0.08, "RPBE": 0.41, "ωB97M-V": 0.11}, {"member": "InCH₃(g) + NH₂* → NH(InH(CH₃))*", "note": "Its own record lists a doubt.", "r²SCAN+rVV10": 0.24, "HSE06-D3(BJ)": 0.32, "rev-vdW-DF2": 0.57, "RPBE": 1.17, "ωB97M-V": 0.65}, {"member": "SiH₂(g) + NH₂* → NH(SiH₃)*", "note": "Its own record lists a doubt.", "r²SCAN+rVV10": -0.76, "HSE06-D3(BJ)": -0.65, "rev-vdW-DF2": -0.59, "RPBE": -0.07, "ωB97M-V": -0.26}], "agreement": {"margin": 0.03, "all methods but RPBE": {"on_each_member's_sign": {"agree": 4, "disagree": 2}, "on_each_pair's_order": {"agree": 15, "disagree": 0}}, "all methods": {"on_each_member's_sign": {"agree": 4, "disagree": 2}, "on_each_pair's_order": {"agree": 15, "disagree": 0}}, "HSE06-D3(BJ) against r²SCAN+rVV10": {"on_each_member's_sign": {"agree": 6, "disagree": 0}, "on_each_pair's_order": {"agree": 15, "disagree": 0}, "mean_difference": 0.128, "mean_absolute_difference_as_percent_of_the_mean_size": 16.0, "mean_absolute_difference_in_changes_between_members_as_percent_of_their_mean_size": 4.5}, "rev-vdW-DF2 against r²SCAN+rVV10": {"on_each_member's_sign": {"agree": 6, "disagree": 0}, "on_each_pair's_order": {"agree": 15, "disagree": 0}, "mean_difference": 0.333, "mean_absolute_difference_as_percent_of_the_mean_size": 41.5, "mean_absolute_difference_in_changes_between_members_as_percent_of_their_mean_size": 9.9}, "ωB97M-V against r²SCAN+rVV10": {"on_each_member's_sign": {"agree": 4, "disagree": 2}, "on_each_pair's_order": {"agree": 15, "disagree": 0}, "mean_difference": 0.57, "mean_absolute_difference_as_percent_of_the_mean_size": 71.0, "mean_absolute_difference_in_changes_between_members_as_percent_of_their_mean_size": 11.0}, "RPBE against r²SCAN+rVV10": {"on_each_member's_sign": {"agree": 4, "disagree": 2}, "on_each_pair's_order": {"agree": 15, "disagree": 0}, "mean_difference": 0.862, "mean_absolute_difference_as_percent_of_the_mean_size": 107.3, "mean_absolute_difference_in_changes_between_members_as_percent_of_their_mean_size": 9.3}}}, {"quantity": "the adsorption energy, in eV", "methods_and_checks": ["Plane-wave PAW DFT on slabs in the DFT code, with no zero-point terms. A learned potential proposed the structures, r²SCAN+rVV10 converged them, and any other method is a single point on those. This sort of step hasn't been checked against measurements. Where 17 of our saddles' energies from the gas were set against experiments, mostly for small molecules on silicon and metals, r²SCAN+rVV10 was off by 0.38 eV on average (70% of their mean size), and too low in 16. On the same structures the error was 0.30 eV (55%) in rev-vdW-DF2, 0.28 eV (51%) in RPBE. RPBE has no dispersion term, so can put a state that dispersion binds, as it does a large adsorbed molecule, far too high. The methods' agreement is therefore also counted without it."], "members": [{"member": "AlCH₃(g) + NH₂* → NH(AlH(CH₃))*", "note": "Its own record lists a doubt. In its adsorbed state a bond of the surface's own has already changed.", "r²SCAN+rVV10": -3.91, "HSE06-D3(BJ)": -3.91, "rev-vdW-DF2": -3.46, "RPBE": -3.01, "ωB97M-V": -3.61}, {"member": "GaCH₃(g) + NH₂* → NH(GaH(CH₃))*", "note": "Its own record lists a doubt. In its adsorbed state a bond of the surface's own has already changed.", "r²SCAN+rVV10": -3.1, "HSE06-D3(BJ)": -3.1, "rev-vdW-DF2": -2.62, "RPBE": -2.09, "ωB97M-V": -2.85}, {"member": "GaCl(g) + NH₂* → NH(GaHCl)*", "note": "Its own record lists a doubt. In its adsorbed state a bond of the surface's own has already changed.", "r²SCAN+rVV10": -2.19, "HSE06-D3(BJ)": -2.22, "rev-vdW-DF2": -1.68, "RPBE": -1.18, "ωB97M-V": -1.94}, {"member": "GaH(g) + NH₂* → NH(GaH₂)*", "note": "Its own record lists a doubt. In its adsorbed state a bond of the surface's own has already changed.", "r²SCAN+rVV10": -3.13, "HSE06-D3(BJ)": -3.11, "rev-vdW-DF2": -2.64, "RPBE": -2.17, "ωB97M-V": -2.84}, {"member": "InCH₃(g) + NH₂* → NH(InH(CH₃))*", "note": "Its own record lists a doubt. In its adsorbed state a bond of the surface's own has already changed.", "r²SCAN+rVV10": -2.76, "HSE06-D3(BJ)": -2.81, "rev-vdW-DF2": -2.33, "RPBE": -1.74, "ωB97M-V": -2.66}, {"member": "SiH₂(g) + NH₂* → NH(SiH₃)*", "note": "Its own record lists a doubt. In its adsorbed state a bond of the surface's own has already changed.", "r²SCAN+rVV10": -4.04, "HSE06-D3(BJ)": -4.12, "rev-vdW-DF2": -3.68, "RPBE": -3.17, "ωB97M-V": -3.85}], "agreement": {"margin": 0.03, "all methods but RPBE": {"on_each_member's_sign": {"agree": 6, "disagree": 0}, "on_each_pair's_order": {"agree": 14, "disagree": 0, "too_close_to_tell": 1}}, "all methods": {"on_each_member's_sign": {"agree": 6, "disagree": 0}, "on_each_pair's_order": {"agree": 14, "disagree": 0, "too_close_to_tell": 1}}, "HSE06-D3(BJ) against r²SCAN+rVV10": {"on_each_member's_sign": {"agree": 6, "disagree": 0}, "on_each_pair's_order": {"agree": 14, "disagree": 0, "too_close_to_tell": 1}, "mean_difference": -0.0233, "mean_absolute_difference_as_percent_of_the_mean_size": 0.9, "mean_absolute_difference_in_changes_between_members_as_percent_of_their_mean_size": 5.3}, "rev-vdW-DF2 against r²SCAN+rVV10": {"on_each_member's_sign": {"agree": 6, "disagree": 0}, "on_each_pair's_order": {"agree": 14, "disagree": 0, "too_close_to_tell": 1}, "mean_difference": 0.453, "mean_absolute_difference_as_percent_of_the_mean_size": 14.2, "mean_absolute_difference_in_changes_between_members_as_percent_of_their_mean_size": 7.5}, "ωB97M-V against r²SCAN+rVV10": {"on_each_member's_sign": {"agree": 6, "disagree": 0}, "on_each_pair's_order": {"agree": 14, "disagree": 0, "too_close_to_tell": 1}, "mean_difference": 0.23, "mean_absolute_difference_as_percent_of_the_mean_size": 7.2, "mean_absolute_difference_in_changes_between_members_as_percent_of_their_mean_size": 10.2}, "RPBE against r²SCAN+rVV10": {"on_each_member's_sign": {"agree": 6, "disagree": 0}, "on_each_pair's_order": {"agree": 14, "disagree": 0, "too_close_to_tell": 1}, "mean_difference": 0.962, "mean_absolute_difference_as_percent_of_the_mean_size": 30.2, "mean_absolute_difference_in_changes_between_members_as_percent_of_their_mean_size": 8.9}}}, {"quantity": "the reaction energy, in eV", "methods_and_checks": ["Plane-wave PAW DFT on slabs in the DFT code, with no zero-point terms. A learned potential proposed the structures, r²SCAN+rVV10 converged them, and any other method is a single point on those. This sort of step hasn't been checked against measurements. Where 17 of our saddles' energies from the gas were set against experiments, mostly for small molecules on silicon and metals, r²SCAN+rVV10 was off by 0.38 eV on average (70% of their mean size), and too low in 16. On the same structures the error was 0.30 eV (55%) in rev-vdW-DF2, 0.28 eV (51%) in RPBE. RPBE has no dispersion term, so can put a state that dispersion binds, as it does a large adsorbed molecule, far too high. The methods' agreement is therefore also counted without it."], "members": [{"member": "AlCH₃(g) + NH₂* → NH(AlH(CH₃))*", "note": "Its own record lists a doubt.", "r²SCAN+rVV10": -3.57, "HSE06-D3(BJ)": -3.46, "rev-vdW-DF2": -3.06, "RPBE": -2.59, "ωB97M-V": -3.24}, {"member": "GaCH₃(g) + NH₂* → NH(GaH(CH₃))*", "note": "Its own record lists a doubt.", "r²SCAN+rVV10": -2.24, "HSE06-D3(BJ)": -2.16, "rev-vdW-DF2": -1.72, "RPBE": -1.21, "ωB97M-V": -1.9}, {"member": "GaCl(g) + NH₂* → NH(GaHCl)*", "note": "Its own record lists a doubt.", "r²SCAN+rVV10": -1.02, "HSE06-D3(BJ)": -0.97, "rev-vdW-DF2": -0.45, "RPBE": 0.03, "ωB97M-V": -0.67}, {"member": "GaH(g) + NH₂* → NH(GaH₂)*", "note": "Its own record lists a doubt.", "r²SCAN+rVV10": -2.27, "HSE06-D3(BJ)": -2.17, "rev-vdW-DF2": -1.71, "RPBE": -1.25, "ωB97M-V": -1.9}, {"member": "InCH₃(g) + NH₂* → NH(InH(CH₃))*", "note": "Its own record lists a doubt.", "r²SCAN+rVV10": -1.55, "HSE06-D3(BJ)": -1.51, "rev-vdW-DF2": -1.1, "RPBE": -0.52, "ωB97M-V": -1.36}, {"member": "SiH₂(g) + NH₂* → NH(SiH₃)*", "note": "Its own record lists a doubt.", "r²SCAN+rVV10": -3.41, "HSE06-D3(BJ)": -3.38, "rev-vdW-DF2": -3.03, "RPBE": -2.55, "ωB97M-V": -3.16}], "agreement": {"margin": 0.03, "all methods but RPBE": {"on_each_member's_sign": {"agree": 6, "disagree": 0}, "on_each_pair's_order": {"agree": 13, "disagree": 0, "too_close_to_tell": 2}}, "all methods": {"on_each_member's_sign": {"agree": 5, "disagree": 0, "too_close_to_tell": 1}, "on_each_pair's_order": {"agree": 13, "disagree": 0, "too_close_to_tell": 2}}, "HSE06-D3(BJ) against r²SCAN+rVV10": {"on_each_member's_sign": {"agree": 6, "disagree": 0}, "on_each_pair's_order": {"agree": 14, "disagree": 0, "too_close_to_tell": 1}, "mean_difference": 0.0683, "mean_absolute_difference_as_percent_of_the_mean_size": 2.9, "mean_absolute_difference_in_changes_between_members_as_percent_of_their_mean_size": 3.3}, "rev-vdW-DF2 against r²SCAN+rVV10": {"on_each_member's_sign": {"agree": 6, "disagree": 0}, "on_each_pair's_order": {"agree": 13, "disagree": 0, "too_close_to_tell": 2}, "mean_difference": 0.498, "mean_absolute_difference_as_percent_of_the_mean_size": 21.3, "mean_absolute_difference_in_changes_between_members_as_percent_of_their_mean_size": 7.0}, "ωB97M-V against r²SCAN+rVV10": {"on_each_member's_sign": {"agree": 6, "disagree": 0}, "on_each_pair's_order": {"agree": 14, "disagree": 0, "too_close_to_tell": 1}, "mean_difference": 0.305, "mean_absolute_difference_as_percent_of_the_mean_size": 13.0, "mean_absolute_difference_in_changes_between_members_as_percent_of_their_mean_size": 6.6}, "RPBE against r²SCAN+rVV10": {"on_each_member's_sign": {"agree": 5, "disagree": 0, "too_close_to_tell": 1}, "on_each_pair's_order": {"agree": 14, "disagree": 0, "too_close_to_tell": 1}, "mean_difference": 0.995, "mean_absolute_difference_as_percent_of_the_mean_size": 42.5, "mean_absolute_difference_in_changes_between_members_as_percent_of_their_mean_size": 6.0}}}]}